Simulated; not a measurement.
{"molecule": "Ta(NEt)H3", "what": "The cross section and rate for the ionisation of (ethylimido)trihydridotantalum by electrons, with its polarisability, in the gas", "formula": "C2H8NTa", "ligands": {"NEt": "ethylimido"}, "about": "Each species is calculated as one molecule in vacuum, in its lowest form found. Molecules are chosen to fill series, and some have never been made.", "series": ["The ions of TaH3X (X doubly bound), in the gas", "The ions of Ta(NEt)X3, in the gas"], "method": {"structure": "The lowest form found of the neutral, a singlet, from starts that the learned potential OrbMol-v2 proposed. It was relaxed in ωB97X-D3(BJ), in PySCF.", "cross_section": "The binary-encounter-Bethe (BEB) model of Kim and Rudd (Phys. Rev. A 50, 3954), a formula with no fitted constant, on the binding and kinetic energies of Hartree–Fock orbitals from PySCF 2.15.1. Those are in def2-TZVP. The level with the largest share (100%) of the orbital that ωB97X-D3(BJ)'s ion lacks is moved to ωB97M-V's vertical ionisation energy, as is any that lies above that, and the others keep Hartree–Fock's energies, which are often too deep. The rates depend strongly on those levels, so they're rougher than the peak. It's the total over all the ions that a collision gives, but leaves out excitation followed by autoionisation. Orbitals of like energies are listed together. Atoms beyond Ne have that basis uncontracted, and SBKJC core potentials, after Huo and Kim (Chem. Phys. Lett. 319, 576). Ionisation from those cores is left out.", "on_G₀W₀'s_levels": "The same sum, on ωB97X-D3(BJ)'s orbitals in that basis, with their binding energies from PySCF's G₀W₀ (density-fitted, by analytic continuation), and with no level moved. Each estimates a band of the photoelectron spectrum, without spin–orbit coupling, though beyond about 20 eV a real band often breaks up into satellites. Levels that DFT puts deeper than 40 eV only keep DFT's energies, and are marked so. A level's make-up is Löwdin's, in the free atoms' orbitals.", "dipole_and_polarisability": "ωB97M-V without its VV10 term, in PySCF, with all electrons in x2c-TZVPPall and diffuse functions. The polarisability is the electronic part alone, from the dipole in small static fields."}, "checks_against_measurements": ["On 1 measured peak cross section of a transition metal's compound, BEB on Hartree–Fock's levels is off by 0.30 Å² (2.0%), but that is too few to judge. BEB on G₀W₀'s levels is off by 9.7%.", "The rates, and the cross sections away from the peak, aren't checked.", "On 23 measured first photoelectron bands of transition metals' compounds (mostly closed shells), G₀W₀ is off by a mean of 0.25 eV (2.6%) and at most 0.7 eV, which passes the limit of 5% that was set beforehand. Their deeper levels aren't checked.", "On 16 measured polarisabilities (of hydrides, halides, three metallocenes and OsO4), ωB97M-V is off by a mean of 0.31 Å³ (3.6%), which passes the limit of 6% that was set beforehand, as do its trends. It had no case like this one, so this counts as unchecked."], "vertical_ionisation_energy_eV": {"ωB97M-V": 9.7, "PBE0-D3(BJ)": 9.57, "r²SCAN-D4": 9.49, "B2GP-PLYP-D3(BJ)": 10.0, "CCSD(T)": 10.02}, "Hartree–Fock_orbitals_[binding_eV,kinetic_eV,electrons]": [[10.6, 37.4, 4, "moved to the ionisation energy"], [12.1, 21.3, 4], [13.3, 16.4, 2], [14.0, 29.0, 2], [14.1, 32.3, 2], [15.0, 37.0, 2], [16.6, 35.9, 2], [17.1, 25.2, 2], [22.0, 40.5, 2], [26.1, 42.7, 2], [30.7, 46.7, 2], [50.2, 46.3, 6], [89.0, 35.9, 2], [305.8, 435.9, 4], [423.1, 602.0, 2]], "BEB_cross_section_Å²": {"10 eV": 0.0749, "12 eV": 0.607, "15 eV": 2.23, "20 eV": 5.45, "30 eV": 9.72, "50 eV": 12.9, "70 eV": 13.5, "100 eV": 13.0, "200 eV": 10.2, "500 eV": 5.95, "1000 eV": 3.6}, "its_peak": {"eV": 70, "Å²": 13.5}, "BEB_rate_coefficient_for_Maxwellian_electrons_m³_per_s": {"kT = 2 eV": {"value": 3.7e-16, "with_the_methods'_highest_and_lowest_ionisation_energies": [3.2e-16, 4.1e-16]}, "kT = 3 eV": {"value": 3e-15, "with_the_methods'_highest_and_lowest_ionisation_energies": [2.8e-15, 3.2e-15]}, "kT = 5 eV": {"value": 1.9e-14, "with_the_methods'_highest_and_lowest_ionisation_energies": [1.9e-14, 2e-14]}, "kT = 10 eV": {"value": 9.8e-14, "with_the_methods'_highest_and_lowest_ionisation_energies": [9.6e-14, 1e-13]}}, "on_G₀W₀'s_levels": {"G₀W₀_levels_[binding_eV,kinetic_eV,electrons,make-up]": [[10.0, 38.3, 4, "52% N 2p, 21% Ta 5d"], [11.1, 22.7, 4, "59% H 1s, 35% Ta 5d"], [12.3, 17.1, 2, "55% H 1s, 28% Ta 6s"], [13.3, 29.8, 2, "48% C 2p, 38% H 1s"], [13.3, 33.4, 2, "45% C 2p, 35% H 1s"], [13.9, 38.0, 2, "59% C 2p, 22% N 2p"], [15.3, 36.4, 2, "42% C 2p, 26% N 2p"], [16.0, 25.7, 2, "60% C 2p, 26% H 1s"], [19.6, 41.5, 2, "28% H 1s, 24% C 2s"], [22.9, 43.5, 2, "36% C 2s, 23% H 1s"], [26.3, 46.9, 2, "36% C 2s, 33% N 2s"], [45.2, 46.2, 6, "97% Ta 5p", "DFT's"], [79.6, 36.4, 2, "96% Ta 5s", "DFT's"], [279.9, 435.5, 4, "99% C 1s", "DFT's"], [392.0, 601.3, 2, "100% N 1s", "DFT's"]], "BEB_cross_section_Å²": {"10 eV": 0.000331, "12 eV": 0.714, "15 eV": 2.73, "20 eV": 6.3, "30 eV": 10.9, "50 eV": 14.2, "70 eV": 14.7, "100 eV": 14.1, "200 eV": 11.0, "500 eV": 6.4, "1000 eV": 3.86}, "its_peak": {"eV": 69, "Å²": 14.7}, "BEB_rate_coefficient_for_Maxwellian_electrons_m³_per_s": {"kT = 2 eV": 4.2e-16, "kT = 3 eV": 3.5e-15, "kT = 5 eV": 2.2e-14, "kT = 10 eV": 1.1e-13}, "agreement": "Its first level, at 10.00 eV, is 3% above ωB97M-V's vertical ionisation energy without its spin–orbit shift. Its peak is 9% above that on Hartree–Fock's levels, and its rate at kT = 3 eV is 15% above theirs."}, "in_ωB97M-V": {"dipole_moment_D": 0.31, "mean_polarisability_Å³": 12.0}, "atoms_in_ωB97X-D3(BJ)_Å": "Ta 0.000 0.000 0.000; C 2.476 -0.297 3.089; C 2.409 0.702 1.939; N 1.326 0.406 1.047; H 1.547 -0.277 3.664; H 2.620 -1.309 2.705; H 3.306 -0.055 3.757; H 3.345 0.690 1.371; H 2.278 1.718 2.327; H 0.089 1.255 -1.280; H 0.403 -1.664 -0.538; H -1.425 0.120 1.084", "run_times": ["ωB97X-D3(BJ) relaxations of a neutral species, with its vibrations, and its single points in four functionals and with spin–orbit coupling, and its ions at that structure, its Hartree–Fock orbitals and its dipole in small fields, in PySCF (12 atoms): 769 s on 8 vCPUs (AMD EPYC).", "ωB97X-D3(BJ) single points of a neutral and its cation, with the neutral's Hartree–Fock orbitals and G0W0 levels, in PySCF (12 atoms): 38 s on 4 vCPUs (Intel Xeon)."]}